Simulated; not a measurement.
{"formula": "Sr2Pb3", "space_group": "P4/mbm", "property": "phonon-limited electrical resistivity", "method": {"name": "Harmonic phonons and their coupling to the electrons by linear response in PBEsol, with spin–orbit coupling, and then the Boltzmann equation, whose result our own script scales to the converged plasma energy", "program": "dft", "known_error": "In our tests on 16 heavy metals it gave 0.6 to 1.3 times the measured resistivities, and typically 0.85 times."}, "notes": ["The mesh of phonons stands for a supercell 12 Å wide. The electrons' smearing of 0.4 eV, with which the phonons were calculated, can hide a weak charge-density wave. For the sums over the Fermi surface, the phonons and their coupling were interpolated onto a much denser mesh.", "The resistivity that is given without an axis is the inverse of the conductivity's mean over directions, the mean free path is a mean too, and the plasma energy a root mean square.", "In our tests on 19 superconductors, which were without spin–orbit coupling, λ in PBEsol missed the value inferred from experiment by a factor of 1.4 on average.", "It's in PBEsol since we don't run r²SCAN's linear response with spin–orbit coupling."], "caution": "Some of these results are doubtful; see the notes after them.", "structure": {"cell": {"a": 8.368, "c": 4.987}, "sites": [["Sr", "4g", 0.1731, 0.6731, 0], ["Pb", "2b", 0, 0, 0.5], ["Pb", "4h", 0.3715, 0.8715, 0.5]], "relaxed_in": "r²SCAN", "starting_structure": "a measured one from the Crystallography Open Database"}, "values": {"resistivity_300K_microohm_cm": 86, "resistivity_by_axis_300K_microohm_cm": {"a": 82, "c": 94}, "resistivity_rise_300K_percent_per_K": 0.34, "resistivity_77K_microohm_cm": 20, "resistivity_of_8nm_wire_along_best_of_three_axes_300K_microohm_cm": 110, "current_weighted_mean_free_path_300K_nm": 3.4, "drude_lifetime_300K_fs": 6.3, "electronic_thermal_conductivity_by_wiedemann_franz_300K_W_per_m_K": 8.6, "plasma_energy_eV": 3.0, "plasma_energy_by_axis_eV": {"a": 3.1, "c": 2.9}, "root_mean_square_fermi_speed_1e6_m_per_s": 0.5, "states_of_both_spins_at_fermi_level_per_eV_per_atom": 0.48, "electron_phonon_coupling_lambda": 0.64, "transport_electron_phonon_coupling": 0.65, "phonon_energy_below_which_half_of_the_transport_coupling_lies_meV": 4.9, "phonon_energy_below_which_half_of_the_resistivity_at_77K_lies_meV": 4.5}, "ground_state": {"method": "r²SCAN", "program": "dft", "energy_above_hull_meV_per_atom": 11, "magnetic_order": "none"}, "notes_on_the_results": {"notes": ["The values aren't for the structure given, but for the one to which it relaxes again in PBEsol without spin–orbit coupling, where its volume is 3.3% smaller.", "In μΩ cm, the resistivity is 1207 times the transport coupling, λ_tr, over the square of the plasma energy in eV, times 0.99 for how fully 300 K excites the phonons, and times 1.00 for the rest: the current favours the states that scatter least, and the bands change within kT of the Fermi level. The rise with temperature and the value at 77 K are by Ziman's formula, which at 77 K lay 10 to 80% above the full Boltzmann equation in our tests.", "The wire is a square one along a, the best of three directions at right angles, whose walls scatter every electron diffusely. Wires in other directions may differ: in our two tests on cubic metals, they gave up to 7% more in NiAl, and about twice as much in ReO₃.", "The mean free path isn't scaled to the converged plasma energy, and its convergence with the mesh for the Fermi surface wasn't checked. With an eighth of the points on the mesh for the Fermi surface, the resistivity comes out 4% higher, and changes by up to 4% along single directions, and the wire's differs by 3%. The full mesh's density of states is within 3% of the converged one. The phonons' own mesh wasn't refined. At q = (0.5, 0, 0), q = (0.5, 0, 0.5), q = (0.5, 0.5, 0) and q = (0.5, 0.5, 0.5) in the reciprocal axes of the cell that is given, where a distortion would double the primitive cell, the phonons are merely interpolated, so an instability there could be missed."]}, "run_times": {"this_property": ["PBEsol single point, 2 runs (10 atoms): 8 s (24 k-points) and 13 s (250 k-points) on 4 vCPUs (Intel Xeon).", "PBEsol relaxation (10 atoms, 128 k-points, 5 steps): 18 s on 4 vCPUs (Intel Xeon).", "PBEsol+SOC DFPT electron–phonon coupling with its ground state, Boltzmann resistivity and Eliashberg equations (10 atoms, 108 k-points, 4-point q-mesh, 2,048-point fine k- and q-mesh): 99 min on 60 vCPUs (Intel Xeon).", "Together these used 99 vCPU-hours."]}}